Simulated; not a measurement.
{"formula": "Tb3WB7", "space_group": "Cmcm", "property": "Seebeck coefficient against doping and temperature", "of": {"carriers": "electrons"}, "method": {"name": "Boltzmann equation at a constant relaxation time, on r²SCAN's bands with spin–orbit coupling", "program": "VASP 6.6.1 and BoltzTraP2 26.3.1", "known_error": "In our tests on six undoped semimetals at 300 K, it had the wrong sign in four, and missed the measured coefficients by 9 to 177 μV/K. In later tests with our DFT code on ScAs and WSi₂, whose bands overlap by over 1 eV, it had the right signs, and missed their small coefficients by up to 7 μV/K. Our only test on a doped crystal whose bands overlap by over 0.1 eV in r²SCAN was Cu₃SbSe₄, which is really a semiconductor, and there it missed measured coefficients by up to 340 μV/K."}, "notes": ["The bands are VASP's, with its own PAW files, since our DFT code can't give spin–orbit coupling with the PAW files that we made to hold 4f in the core. So their gap without the coupling can differ from the ground state's.", "BoltzTraP2 interpolated the bands from 726 k-points that symmetry leaves distinct, and misses further points near the edges by about 4 meV.", "Each mass is that of one parabolic band with as many electrons and the same conductivity or Seebeck coefficient. Those are of the electrons alone, and count the undoped crystal's own among them.", "The values without an axis are for grains of all orientations side by side.", "While one sign of carrier conducts, the coefficient depends on how the relaxation time changes with energy, and not on its length. The second set of values has scattering in proportion to the density of states, which in doped crystals missed measurements by more, nearly always falling short, and sometimes had the wrong sign. Among undoped semimetals it had the measured sign in CoSi, NbP, NbAs, TaAs and ScAs, but on r²SCAN's bands not in Fe₂VAl.", "Doping only moves the Fermi level in the static crystal's bands, which is crude at 10²¹ per cm³. Phonon drag and polarons are left out, and whether the crystal can be so doped or so heated isn't calculated.", "The remaining notes are on the crystal's structure and ground state.", "Tb is calculated as trivalent, with its 4f electrons held in the core, so their moment and levels are left out. Its PAW file is pslibrary's, regenerated with an added f projector that was set by agreement with VASP.", "The ground state's values with spin–orbit coupling are our DFT code's without it, plus the changes that VASP finds in r²SCAN, since our DFT code can't add it with our PAW files that hold 4f electrons in the core."], "caution": "Some of these results are doubtful; see the notes after them.", "values": {"net_doping_per_cm3": [1e+18, 1e+19, 1e+20, 1e+21], "seebeck_coefficient_microvolt_per_K": {"300 K": [-14, -15, -22, -31], "600 K": [-1, -1, -6, -39], "900 K": [0, -1, -4, -29]}, "seebeck_coefficient_with_scattering_by_density_of_states_microvolt_per_K": {"300 K": [-6, -6, -5, -7], "600 K": [-4, -4, -5, -8], "900 K": [-6, -6, -6, -9]}, "seebeck_coefficient_by_axis_microvolt_per_K": {"a": {"300 K": [-18, -19, -26, -34], "600 K": [-4, -4, -10, -48], "900 K": [-4, -4, -8, -39]}, "b": {"300 K": [3, 2, -5, -32], "600 K": [7, 7, 2, -28], "900 K": [1, 1, -1, -19]}, "c": {"300 K": [-25, -25, -30, -28], "600 K": [-2, -3, -8, -33], "900 K": [4, 4, 1, -21]}}, "conductivity_over_relaxation_time_1e18_per_ohm_m_s": {"300 K": [39, 39, 40, 57], "600 K": [50, 50, 50, 58], "900 K": [60, 60, 60, 64]}, "conductivity_over_relaxation_time_by_axis_1e18_per_ohm_m_s": {"a": {"300 K": [50, 51, 52, 77], "600 K": [67, 67, 67, 80], "900 K": [84, 84, 84, 91]}, "b": {"300 K": [32, 32, 32, 42], "600 K": [40, 40, 40, 43], "900 K": [45, 45, 45, 47]}, "c": {"300 K": [34, 35, 36, 52], "600 K": [44, 44, 44, 51], "900 K": [52, 52, 52, 55]}}, "undoped_seebeck_coefficient_microvolt_per_K": {"300 K": -14, "600 K": 0, "900 K": 0}, "undoped_seebeck_coefficient_with_scattering_by_density_of_states_microvolt_per_K": {"300 K": -6, "600 K": -4, "900 K": -6}, "undoped_seebeck_coefficient_by_axis_microvolt_per_K": {"a": {"300 K": -18, "600 K": -4, "900 K": -4}, "b": {"300 K": 3, "600 K": 7, "900 K": 1}, "c": {"300 K": -25, "600 K": -2, "900 K": 4}}, "undoped_conductivity_over_relaxation_time_1e18_per_ohm_m_s": {"300 K": 39, "600 K": 50, "900 K": 60}, "undoped_conductivity_over_relaxation_time_by_axis_1e18_per_ohm_m_s": {"a": {"300 K": 50, "600 K": 67, "900 K": 84}, "b": {"300 K": 32, "600 K": 40, "900 K": 45}, "c": {"300 K": 34, "600 K": 44, "900 K": 52}}, "undoped_carriers_of_each_sign_per_cm3": {"300 K": 2.4e+20, "600 K": 4.7e+20, "900 K": 7.8e+20}, "fermi_level_above_the_conduction_band_bottom_eV": {"300 K": [0.11, 0.11, 0.11, 0.19], "600 K": [0.1, 0.11, 0.11, 0.18], "900 K": [0.11, 0.11, 0.11, 0.17]}, "conductivity_mass_in_electron_masses": {"300 K": [0.28, 0.29, 0.31, 0.53], "600 K": [0.48, 0.48, 0.49, 0.64], "900 K": [0.68, 0.68, 0.69, 0.8]}, "seebeck_mass_in_electron_masses": {"300 K": [1.5, 1.5, 1.5, 1.4], "600 K": [1.6, 1.6, 1.6, 1.6], "900 K": [1.7, 1.7, 1.7, 1.6]}, "highest_power_factor_over_relaxation_time_1e10_W_per_m_K2_s": {"300 K": 5.8, "600 K": 8.8, "900 K": 5.4}, "doping_at_that_power_factor_per_cm3": {"300 K": 8e+20, "600 K": 1e+21, "900 K": 1e+21}, "seebeck_coefficient_at_that_power_factor_microvolt_per_K": {"300 K": -33, "600 K": -39, "900 K": -29}, "overlap_of_these_bands_eV": 0.18}, "structure": {"cell": {"a": 3.476, "b": 16.056, "c": 9.501}, "sites": [["Tb", "4c", 0, 0.2438, 0.25], ["Tb", "8f", 0, 0.1066, 0.5606], ["W", "4c", 0, 0.054, 0.25], ["B", "4c", 0, 0.4575, 0.25], ["B", "8f", 0, 0.2726, 0.5333], ["B", "8f", 0, 0.3653, 0.6474], ["B", "8f", 0, 0.4797, 0.5925]], "relaxed_in": "r²SCAN", "starting_structure": "a calculated one from the Materials Project"}, "ground_state": {"method": "r²SCAN", "program": "our DFT code", "energy_above_hull_meV_per_atom": 0, "magnetic_order_without_4f_moments": "none"}, "notes_on_the_results": {"notes": ["The undoped crystal's own electrons and holes change the coefficient by 10 μV/K or more up to 10²¹ per cm³ at 300 K, up to 10²¹ at 600 K and up to 10²¹ at 900 K, and the second set's often at heavier doping and lower temperature too. Those values hang on the overlap, and on giving electrons and holes the same relaxation time. r²SCAN can close a real gap. In our DFT code and without spin–orbit coupling, HSE06 gives these bands no gap.", "The bands have an overlap of 0.18 eV, against an overlap of 0.22 eV without spin–orbit coupling. A narrow gap or an overlap can change much with the method, and these results with it. The 4f electrons of Tb are held in the core. That leaves out their moments, which would scatter the carriers, and their levels, which may lie in the gap and trap them.", "Within 0.3 eV of their bottom, the conduction bands have minima at a point near k = (0.08, 0.18, 0) (4 valleys), at a point near k = (0.17, 0.37, 0.33) (8 valleys, 0.03 eV higher), at a point near k = (0.23, 0.62, 0) (4 valleys, 0.05 eV higher), at a point near k = (0.08, 0.99, 0) (2 valleys, 0.05 eV higher) and further off at other points. Here k is in the reciprocal axes of the conventional cell. Valleys with a barrier of under 15 meV between them count as one.", "If the real crystal has a gap, even HSE06 may leave it too narrow or closed, since the structure was relaxed without one, which can move the bonds that set it.", "The undoped values hang on the overlap, and the coefficient above all on the assumption that electrons and holes have the same relaxation time.", "The highest power factor is sought among the dopings of 10¹⁷ to 10²¹ per cm³ that give the coefficient the carriers' own sign, and leave the Fermi level within 0.5 eV of the overlap. At 600 and 900 K it is still rising at one of those limits. At 300, 600 and 900 K its coefficient is under 100 μV/K in size, so the carriers' own conduction of heat would leave a poor thermoelectric."]}, "run_times": {"this_property": ["VASP, r²SCAN single point (22 atoms, 20 k-points, light settings): 2.9 min on 4 vCPUs (AMD EPYC).", "VASP, r²SCAN single point (22 atoms, 240 k-points): 4.2 min on 16 vCPUs (Intel Xeon).", "VASP, r²SCAN single point with band energies (22 atoms, 192 k-points, bands at 429 k-points): 21 min on 16 vCPUs (AMD EPYC).", "VASP, r²SCAN+SOC single point with band energies, 4 runs (22 atoms, 240 k-points): from 44 min (bands at 45 k-points) to 90 min (bands at 266 k-points) on 32 vCPUs, summing to 4.2 h.", "BoltzTraP2, band interpolation and Boltzmann transport (22 atoms, 10 bands, 726 irreducible k-points): 41 s on 4 vCPUs (AMD EPYC).", "BoltzTraP2, band interpolation and search for valleys (22 atoms, 10 bands, 726 irreducible k-points): 26 s on 4 vCPUs (AMD EPYC).", "Together these used 142 vCPU-hours."]}}